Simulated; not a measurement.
{"formula": "Na2Hf2ZrS6", "space_group": "C2/m", "property": "electric field gradients and quadrupole couplings", "method": {"name": "r²SCAN", "program": "dft", "known_error": "In our tests on 74 crystals, 83 quadrupole couplings of various elements lay typically 10% from the measured ones, and within 25% four times in five, though small ones can be far off."}, "notes": ["The gradients are for atoms at rest. Vzz is the tensor's principal value of largest size. A coupling is the size of eQVzz/h, for the isotope's tabulated quadrupole moment Q (Stone, IAEA, INDC(NDS)-0833, 2021). A site's number counts its element's sites in the structure's order.", "Spin–orbit coupling is left out, which can move the gradients at and beside Hf. In our tests it moved some heavy elements' by next to nothing, and Bi's in Bi₂Se₃ by over half."], "caution": "Some of these results are doubtful; see the notes after them.", "values": {"sites": {"Na": {"Vzz_1e21_V_per_m2": -0.32, "asymmetry": 0.02, "Vzz_axis": "at 46° to its shortest bond (to S)", "isotope": "23Na", "quadrupole_coupling_size_MHz": 0.804, "highest_NQR_line_MHz": 0.402}, "Hf": {"Vzz_1e21_V_per_m2": -5.88, "asymmetry": 0.18, "isotope": "177Hf", "quadrupole_coupling_size_MHz": 479, "highest_NQR_line_MHz": 102}, "Zr": {"Vzz_1e21_V_per_m2": -1.72, "asymmetry": 0.44, "isotope": "91Zr", "quadrupole_coupling_size_MHz": 7.33, "highest_NQR_line_MHz": 2.13}, "S1": {"Vzz_1e21_V_per_m2": -0.48, "asymmetry": 0.29, "isotope": "33S", "quadrupole_coupling_size_MHz": 0.809, "highest_NQR_line_MHz": 0.41}, "S2": {"Vzz_1e21_V_per_m2": -0.27, "asymmetry": 0.85, "isotope": "33S", "quadrupole_coupling_size_MHz": 0.447, "highest_NQR_line_MHz": 0.249}}}, "structure": {"cell": {"a": 6.288, "b": 10.914, "c": 7.133, "beta": 106.97}, "sites": [["Na", "4g", 0, 0.1655, 0], ["Hf", "4h", 0, 0.3337, 0.5], ["Zr", "2c", 0, 0, 0.5], ["S", "4i", 0.2662, 0, 0.2798], ["S", "8j", 0.2417, 0.1687, 0.7196]], "relaxed_in": "r²SCAN", "starting_structure": "a calculated one from the Alexandria database"}, "ground_state": {"method": "r²SCAN", "program": "dft", "energy_above_hull_meV_per_atom": 8, "magnetic_order": "none"}, "notes_on_the_results": {"notes": ["At Hf, Zr, S1 and S2, a coarser mesh of k-points may change the gradient by up to a quarter, or by 0.04 × 10²¹ V/m² where it is small.", "Where the asymmetry is near 1, Vzz's sign and axis say little."]}, "run_times": {"this_property": ["r²SCAN single point with electric field gradients, 2 runs (11 atoms): 12 s (360 k-points) and 17 s (900 k-points) on 16 vCPUs (Intel Xeon)."]}}